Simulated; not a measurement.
{"formula": "MgBe2S3", "space_group": "Cc", "property": "infrared spectrum", "method": {"name": "r²SCAN, from the harmonic vibrations at Γ and the Born charges", "program": "dft", "known_error": "In our tests of r²SCAN on 200 measured infrared and Raman lines of 41 crystals, half of the frequencies were within 1.6% and nine in ten within 7%, soft ones worst, but no intensity was compared with a measurement."}, "notes": ["By symmetry, the optical modes are 16A′ + 17A″, seen in both Raman and infrared spectra.", "Only a few kinds of bond are examined in naming a mode's motion, so it may also stretch others.", "The lines are at their harmonic, transverse frequencies. Stability away from Γ wasn't calculated. Intensities are areas, averaged over directions and for a mole of the formula as it's written. A relative one has the largest as 100. Brackets give the direction of the field that is absorbed. Only the main shares of the kinetic energy are given.", "The remaining notes are on the crystal's structure and ground state.", "The gap in r²SCAN is typically 20 to 30% too narrow, by our tests."], "values": {"infrared_active_lines": 33, "strongest_line_cm-1": 493, "its_intensity_km_per_mol": 714, "total_intensity_km_per_mol": 3364, "highest_polar_longitudinal_frequency_cm-1": 621, "lines": [{"frequency_cm-1": 123, "symmetry": "A″ (∥ b)", "relative_intensity": 0, "raman_active": true, "kinetic_energy": "S 59%, Mg 35%"}, {"frequency_cm-1": 131, "symmetry": "A′ (⊥ b)", "relative_intensity": 0, "raman_active": true, "kinetic_energy": "S 63%, Mg 30%"}, {"frequency_cm-1": 157, "symmetry": "A″ (∥ b)", "relative_intensity": 0, "raman_active": true, "kinetic_energy": "S 62%, Mg 31%"}, {"frequency_cm-1": 167, "symmetry": "A′ (⊥ b)", "relative_intensity": 2, "raman_active": true, "kinetic_energy": "S 62%, Mg 29%"}, {"frequency_cm-1": 200, "symmetry": "A″ (∥ b)", "relative_intensity": 1, "raman_active": true, "kinetic_energy": "S 72%, Mg 17%"}, {"frequency_cm-1": 202, "symmetry": "A′ (⊥ b)", "relative_intensity": 2, "raman_active": true, "kinetic_energy": "S 63%, Mg 23%"}, {"frequency_cm-1": 229, "symmetry": "A″ (∥ b)", "relative_intensity": 2, "raman_active": true, "kinetic_energy": "S 60%, Mg 28%"}, {"frequency_cm-1": 237, "symmetry": "A′ (⊥ b)", "relative_intensity": 1, "raman_active": true, "kinetic_energy": "S 70%, Mg 17%"}, {"frequency_cm-1": 260, "symmetry": "A′ (⊥ b)", "relative_intensity": 2, "raman_active": true, "kinetic_energy": "S 73%, Mg 15%"}, {"frequency_cm-1": 266, "symmetry": "A″ (∥ b)", "relative_intensity": 0, "raman_active": true, "kinetic_energy": "S 73%"}, {"frequency_cm-1": 294, "symmetry": "A″ (∥ b)", "relative_intensity": 0, "raman_active": true, "kinetic_energy": "S 97%"}, {"frequency_cm-1": 301, "symmetry": "A′ (⊥ b)", "relative_intensity": 0, "raman_active": true, "kinetic_energy": "S 93%"}, {"frequency_cm-1": 321, "symmetry": "A″ (∥ b)", "relative_intensity": 0, "raman_active": true, "kinetic_energy": "S 94%"}, {"frequency_cm-1": 328, "symmetry": "A′ (⊥ b)", "relative_intensity": 1, "raman_active": true, "kinetic_energy": "S 93%"}, {"frequency_cm-1": 331, "symmetry": "A″ (∥ b)", "relative_intensity": 1, "raman_active": true, "kinetic_energy": "S 90%"}, {"frequency_cm-1": 371, "symmetry": "A′ (⊥ b)", "relative_intensity": 13, "raman_active": true, "kinetic_energy": "S 58%, Mg 41%"}, {"frequency_cm-1": 372, "symmetry": "A″ (∥ b)", "relative_intensity": 6, "raman_active": true, "kinetic_energy": "S 51%, Mg 48%"}, {"frequency_cm-1": 373, "symmetry": "A′ (⊥ b)", "relative_intensity": 17, "raman_active": true, "kinetic_energy": "Mg 54%, S 44%"}, {"frequency_cm-1": 384, "symmetry": "A″ (∥ b)", "relative_intensity": 19, "raman_active": true, "kinetic_energy": "S 51%, Mg 47%"}, {"frequency_cm-1": 388, "symmetry": "A″ (∥ b)", "relative_intensity": 0, "raman_active": true, "kinetic_energy": "S 56%, Mg 43%"}, {"frequency_cm-1": 389, "symmetry": "A′ (⊥ b)", "relative_intensity": 10, "raman_active": true, "kinetic_energy": "S 53%, Mg 45%"}, {"frequency_cm-1": 426, "symmetry": "A′ (⊥ b)", "relative_intensity": 52, "raman_active": true, "kinetic_energy": "Be 80%, S 19%", "motion": "stretches Be–S"}, {"frequency_cm-1": 455, "symmetry": "A″ (∥ b)", "relative_intensity": 7, "raman_active": true, "kinetic_energy": "Be 83%, S 17%", "motion": "stretches Be–S"}, {"frequency_cm-1": 462, "symmetry": "A″ (∥ b)", "relative_intensity": 9, "raman_active": true, "kinetic_energy": "Be 85%", "motion": "stretches Be–S"}, {"frequency_cm-1": 464, "symmetry": "A′ (⊥ b)", "relative_intensity": 17, "raman_active": true, "kinetic_energy": "Be 84%, S 16%", "motion": "stretches Be–S"}, {"frequency_cm-1": 493, "symmetry": "A′ (⊥ b)", "relative_intensity": 100, "raman_active": true, "kinetic_energy": "Be 80%, S 20%", "motion": "stretches Be–S"}, {"frequency_cm-1": 519, "symmetry": "A″ (∥ b)", "relative_intensity": 0, "raman_active": true, "kinetic_energy": "Be 94%", "motion": "stretches Be–S"}, {"frequency_cm-1": 522, "symmetry": "A′ (⊥ b)", "relative_intensity": 61, "raman_active": true, "kinetic_energy": "Be 82%, S 18%", "motion": "stretches Be–S"}, {"frequency_cm-1": 522, "symmetry": "A″ (∥ b)", "relative_intensity": 76, "raman_active": true, "kinetic_energy": "Be 80%, S 20%", "motion": "stretches Be–S"}, {"frequency_cm-1": 535, "symmetry": "A″ (∥ b)", "relative_intensity": 18, "raman_active": true, "kinetic_energy": "Be 93%", "motion": "stretches Be–S"}, {"frequency_cm-1": 538, "symmetry": "A′ (⊥ b)", "relative_intensity": 16, "raman_active": true, "kinetic_energy": "Be 93%", "motion": "stretches Be–S"}, {"frequency_cm-1": 555, "symmetry": "A″ (∥ b)", "relative_intensity": 16, "raman_active": true, "kinetic_energy": "Be 95%", "motion": "stretches Be–S"}, {"frequency_cm-1": 560, "symmetry": "A′ (⊥ b)", "relative_intensity": 19, "raman_active": true, "kinetic_energy": "Be 93%", "motion": "stretches Be–S"}]}, "structure": {"cell": {"a": 6.264, "b": 10.977, "c": 6.203, "beta": 108.31}, "sites": [["Mg", "4a", 0, 0.0883, 0], ["Be", "4a", 0.0028, 0.4168, 0.994], ["Be", "4a", 0.4956, 0.243, 0.9931], ["S", "4a", 0.3538, 0.3978, 0.0944], ["S", "4a", 0.3583, 0.2302, 0.627], ["S", "4a", 0.4072, 0.0803, 0.1303]], "relaxed_in": "r²SCAN", "starting_structure": "a calculated one from the Alexandria database"}, "ground_state": {"method": "r²SCAN", "program": "dft", "energy_above_hull_meV_per_atom": 66, "magnetic_order": "none"}, "notes_on_the_results": {"notes": ["The Born charges, as means over directions and each element's atoms, are 1.96 for Mg, 1.74 for Be and −1.82 for S. A line's dipole needn't follow from the mean Born charges, since their principal values run from −2.14 to −1.49 for S."]}, "run_times": {"this_property": ["r²SCAN DFPT Γ-point phonons, permittivity and Born charges with their ground state (12 atoms, 60 k-points, further k-points of its own for the field's response): 31 s on 16 vCPUs (Intel Xeon)."]}}